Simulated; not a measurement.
{"formula": "KCuIF", "space_group": "P3m1", "property": "band gap", "method": {"name": "HSE06, without phonons or spin–orbit coupling, but for the values that name the coupling", "program": "dft", "known_error": "In our tests on 80 compounds of Cu or Ag, HSE06 missed the measured gap by 0.35 eV on average, and was usually too narrow."}, "notes": ["The change that spin–orbit coupling makes to the gap is from HSE06 made self-consistent with it.", "The remaining notes are on the crystal's structure and ground state.", "r²SCAN binds monovalent Cu in halides too weakly against divalent Cu and the metal, by 0.3 to 0.5 eV for each Cu atom in our tests against measurement. So it makes the real CuCl, CuBr and CuI unstable, and halides with less Cu too stable."], "structure": {"cell": {"a": 4.296, "c": 5.965}, "sites": [["K", "1a", 0, 0, 0], ["Cu", "1b", "1/3", "2/3", 0.4239], ["I", "1c", "2/3", "1/3", 0.5476], ["F", "1b", "1/3", "2/3", 0.0875]], "relaxed_in": "r²SCAN+rVV10", "starting_structure": "a calculated one from the Alexandria database"}, "values": {"band_gap_eV": 3.13, "gap_type": "direct", "valence_top_at": "Γ", "conduction_bottom_at": "Γ", "least_direct_gap_eV": 3.13, "band_gap_with_spin_orbit_eV": 2.97, "least_direct_gap_with_spin_orbit_eV": 2.97}, "ground_state": {"method": "r²SCAN+rVV10", "program": "dft", "energy_above_hull_meV_per_atom": 73, "band_gap_eV": 2.01, "band_gap_with_spin_orbit_eV": 1.92, "magnetic_order": "none"}, "run_times": {"this_property": ["HSE06 single point, 2 runs (4 atoms): 6 s (36 k-points) and 12 s (108 k-points) on 16 vCPUs (Intel Xeon).", "HSE06+SOC single point (4 atoms, 36 k-points): 21 s on 16 vCPUs (Intel Xeon).", "Together these used 10 vCPU-minutes."]}}